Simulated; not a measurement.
{"formula": "KPHSe3", "space_group": "C2/m", "property": "refractive index and optical absorption", "method": {"name": "r²SCAN+rVV10 by independent particles, moved to HSE06's gap, without excitons, local fields, phonons or spin–orbit coupling", "program": "dft", "known_error": "In our tests on 54 crystals with direct gaps over 1.2 eV, it missed the refractive index measured below the gap by 3% on average, while Abbe numbers were about a quarter too high, and absorption near the edge was often only half the measured."}, "notes": ["Local fields, which are strong in a molecule or a molecular ion, would lower the index most along its bonds, and can halve the birefringence.", "The onsets share the error of HSE06's gap. In our tests on 150 semiconductors to which it gave 1 to 4 eV, HSE06 missed the measured gap by 0.3 eV on average, and was up to about 1 eV too narrow in ionic ones.", "The remaining notes are on the crystal's structure and ground state.", "The gap in r²SCAN+rVV10 is typically 20 to 30% too narrow, by our tests."], "caution": "Some of these results are doubtful; see the notes after them.", "structure": {"cell": {"a": 12.381, "b": 7.344, "c": 6.916, "beta": 108.1}, "sites": [["K", "4i", 0.1966, 0, 0.6968], ["P", "4i", 0.4725, 0, 0.3277], ["H", "4g", 0, 0.265, 0], ["Se", "4i", 0.2915, 0, 0.2089], ["Se", "8j", 0.058, 0.2522, 0.2668]], "relaxed_in": "r²SCAN+rVV10", "starting_structure": "a calculated one from the Alexandria database"}, "values": {"refractive_index_at_long_wavelengths": 2.36, "electronic_permittivity": 5.59, "refractive_index_at_589_nm": 2.57, "refractive_index_at_589_nm_by_polarisation": {"along b": 2.49, "perpendicular to the ab plane": 2.59, "along a": 2.64}, "birefringence_at_long_wavelengths": 0.124, "birefringence_at_589_nm": 0.149, "abbe_number": null, "onset_of_direct_absorption_at_1_per_μm_eV": 2.41, "onset_above_band_gap_eV": 0.59, "onset_of_direct_absorption_at_10_per_μm_eV": 3.15, "direct_absorption_at_589_nm_per_μm": 0.08, "efficiency_of_an_ideal_solar_cell_0.5_μm_thick_by_direct_absorption_percent": 11.1}, "ground_state": {"method": "r²SCAN+rVV10", "program": "dft", "energy_above_hull_meV_per_atom": 13, "magnetic_order": "none"}, "notes_on_the_results": {"notes": ["Every transition is moved up by 0.58 eV, which makes the least direct gap 1.94 eV, as in HSE06. The band gap in HSE06 is 1.82 eV, and without phonons nothing is absorbed between the two.", "The transition across r²SCAN+rVV10's least direct gap, at Γ, is forbidden or nearly so: its Kane energy 2|p|²/m is under 0.01 eV. The first transition at that point whose mean Kane energy is 1 eV or more lies 0.74 eV higher.", "Direct absorption that is under 1 per μm, but can still matter in a thick piece, begins at the least direct gap of 1.94 eV.", "Some polarisation reaches 1 per μm at 2.36 eV, and at 2.98 eV all of them do, a spread of 0.63 eV. The first polarisation lies along a and the last at 34° from c, 75° apart.", "Up to 9 eV, the mean ε₂, smoothed by 0.1 eV, has peaks of 6.8 at 4.4 eV, 7.3 at 6.3 eV and 6.8 at 8.3 eV.", "Light of 589 nm lies above the direct gap, so the index there is the real part of a complex one, which we haven't tested and which can change fast with the wavelength. The mean index rises by 0.2143 from 656 to 486 nm, for an Abbe number of 7.3, which doesn't count, since the crystal absorbs at or near those wavelengths.", "Sunlight (AM1.5G) offers 19.2 mA/cm² above the band gap of 1.82 eV, of which a film 500 nm thick on a mirror, with no reflection at its front, absorbs 8.1 by direct transitions. With only the radiative loss of a perfect absorber with that gap, a film's efficiency would be 11.1%."]}, "run_times": {"this_property": ["HSE06 single point with band energies (12 atoms, 60 k-points, bands at 3 k-points): 14 s on 16 vCPUs (AMD EPYC).", "r²SCAN+rVV10 single point with independent-particle optics (12 atoms, 60 k-points, 118 bands, k·p interpolation between the k-points): 57 s on 4 vCPUs (AMD EPYC).", "r²SCAN+rVV10 single point with independent-particle optics (12 atoms, 60 k-points, 1 k-point for the optics, 19 empty bands): 28 s on 4 vCPUs (AMD EPYC).", "Together these used 9.4 vCPU-minutes."]}}